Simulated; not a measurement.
{"formula": "BaAs2O6", "space_group": "C2/c", "property": "point defect", "of": {"defect": "Cl on O's site", "site": ["O", "8f", 0.1834, 0.3844, 0.0374]}, "method": {"name": "r²SCAN supercell at one k-point, searched from several starting structures in PBEsol, corrected for its size, and set against HSE06's band edges", "program": "VASP 6.6.1, with our DFT code for the band edges and the permittivity, and pydefect 0.10.1 for the correction", "known_error": "Twenty donors' levels were 0.15 eV from measured ones on average, but the seven deeper than 0.1 eV were 0.4 off and the worst 1.4; formation energies were 0.5 eV off for Schottky and Frenkel pairs, nearly all in halides, and a like calculation of neutral oxygen vacancies was 0.8 eV off."}, "notes": ["Only the nearest neighbours are listed, so longer bonds may be left out.", "The remaining notes are on the crystal's structure and ground state.", "A real form can lie above another if it is made at high pressure or temperature. DFT can also misrank two forms, as r²SCAN puts rutile above anatase, and hcp Co above bcc.", "The gap in r²SCAN is typically 20 to 30% too narrow, by our tests."], "caution": "Some of these results are doubtful; see the notes after them.", "values": {"stable_charges": null, "transition_levels": null, "formation_energy_with_fermi_level_at_valence_band_top_eV": null, "formation_energy_with_fermi_level_in_mid_gap_eV": null}, "structure": {"cell": {"a": 7.358, "b": 17.848, "c": 4.991, "beta": 128.47}, "sites": [["Ba", "4e", 0, 0.1442, 0.25], ["As", "4e", 0, 0.5344, 0.25], ["As", "4e", 0, 0.6878, 0.25], ["O", "8f", 0.1443, 0.2678, 0.6459], ["O", "8f", 0.1776, 0.4695, 0.6059], ["O", "8f", 0.1834, 0.3844, 0.0374]], "relaxed_in": "r²SCAN", "starting_structure": "a calculated one from the Materials Project"}, "ground_state": {"method": "r²SCAN", "program": "our DFT code", "energy_above_hull_meV_per_atom": 10, "magnetic_order": "none"}, "notes_on_the_results": {"notes": ["Charges from +1 to −3 were calculated, in a supercell of 72 atoms whose images lie 9.8 Å apart. There, at one mean-value k-point, away from Γ, VASP relaxed 22 defect structures with PBEsol, and then, with r²SCAN, the best at each charge that the defect held. A relaxation stops, often at its first step in the second functional, once it is predicted to gain under 4 meV more in the first or 8 meV in the second, and that gain is counted. One that runs out of steps may have up to 50 meV left. The size correction (after Kumagai and Oba) uses a static permittivity of 9.1 to 10.0 by axis. Of three sites it is on the one that is lowest at a charge of +1, by 0.30 and 0.47 eV in PBEsol. Its other charges were started only there, and on another site its levels may differ.", "The band edges are HSE06's, by our DFT code, 5.0 eV apart. Aligned by the mean electrostatic potential, HSE06's valence-band top lies 0.79 eV below r²SCAN's, and its conduction-band bottom 0.42 eV above r²SCAN's, whose gap is 3.80 eV with the supercell's settings. Unless it is said below, a deep level stays put while those edges move, so its depth changes by that edge's shift.", "The defect's levels aren't settled, since at a charge of 0 the whole cell rearranged. Started from the same rearrangement, the perfect supercell gains nothing that matters in PBEsol, so the rearrangement is the defect's own, and reaches too far for this cell.", "The study goes on without counting those runs of the defect, so none of the numbers below is settled. As the Fermi level rises through the gap, the defect's charge goes from +1 to −1, then −3. (+1/−1) lies 3.09 eV above the valence-band top and 1.92 eV below the conduction-band bottom. It takes more than one electron at once (negative U), and there the charge 0 lies 0.79 eV higher. (−1/−3) lies 4.09 eV above the valence-band top and 0.91 eV below the conduction-band bottom. It takes more than one electron at once (negative U), and there the charge −2 lies 0.30 eV higher. A missing state could only deepen the donor level.", "At a charge of +1, it has 2 As at 2.30 to 2.82 Å, 1 O at 2.74 Å and 2 Ba at 2.93 to 3.18 Å, where O had 2 As at 1.77 to 1.89 Å, 1 O at 2.61 Å and 1 Ba at 2.83 Å, and lies 0.5 Å off the site, and one As atom has moved 0.7 Å away from the defect's site. At a charge of −1, it has 2 As at 2.48 to 2.86 Å, 3 O at 2.62 to 2.86 Å and 2 Ba at 2.90 to 3.02 Å, where O had 2 As at 1.77 to 1.89 Å, 2 O at 2.62 Å and 1 Ba at 2.83 Å, and lies 1.3 Å off the site. At a charge of −3, it has 3 As at 2.68 to 3.52 Å, 5 O at 2.69 to 3.16 Å and 3 Ba at 2.82 to 3.73 Å, where O had 2 As at 1.77 to 1.89 Å, 2 O at 2.62 Å and 1 Ba at 2.83 Å, and lies 1.6 Å off the site, and 3 O atoms have moved 0.6 to 0.8 Å off their sites.", "Formation energy, not settled: 1.91 eV with the Fermi level in mid-gap (−0.59 eV at the valence-band top and −1.24 eV at the conduction-band bottom), under the conditions of growth that favour the defect most, with chemical potentials, counted from the elements at 0 K, of −1.20 eV for Cl and −1.44 eV for O, in equilibrium with Cl₂ gas at 1000 K and 1 bar, solid Ba₂As₂O₇ from the Materials Project and solid As₂O₃ from the Materials Project. Where the energy is below zero, the defect would form until it had moved the Fermi level.", "At a charge of −3 the defect can capture a hole from the valence-band top, which frees 3.79 eV. Its luminescence isn't settled, since its levels aren't, so these numbers are only for information. The atoms then move, by 4.8 amu^½ Å in mass-weighted distance, and give 1.21 eV to phonons, so the emission peaks at 2.58 eV. Of that relaxation, 0.30 eV is the correction for the cell's size, mostly for the ions' polarisation beyond it. The motion and its forces are only those within the cell. By the forces that set off that motion, the phonons' mean energy is 45 meV, and so the Huang–Rhys factor is 27. That makes the band 0.55 eV wide at half its height in the cold, and 0.65 eV at 300 K. The two states' parabolas cross 1.4 eV up, which is the classical barrier to capture without light. Any error in HSE06's gap passes into these energies. This capture is at the level (−2/−3), 3.79 eV above the valence-band top and 1.21 eV below the conduction-band bottom. That isn't among the levels above, since the state at a charge of −2 misses being stable by 0.30 eV where it comes nearest. In that state, with one unpaired electron and 74% of the atoms' spin on one As and three O, it has 2 As at 2.63 to 3.02 Å, 4 O at 2.70 to 3.09 Å and 2 Ba at 2.82 to 2.97 Å, where O had 2 As at 1.77 to 1.89 Å, 2 O at 2.62 Å and 1 Ba at 2.83 Å, and lies 1.4 Å off the site.", "At a charge of +1, 0, −1 and −3 at least one starting structure didn't settle, or rearranged the whole cell, and is left out.", "These further numbers aren't settled. Another state at a charge of 0 isn't counted, since the whole cell rearranged. If it is counted, then by r²SCAN's own states, at +1, 0, −1, −2 and −3, the uncounted state at a charge of 0 misses being stable by 0.52 eV.", "The remaining notes are on the crystal's structure and ground state.", "The crystal lies 10 meV per atom above another structure of this formula, one built by analogy with a form of SrAs₂O₆, in space group P6_3/mcm."]}, "run_times": {"this_property": ["Our DFT code, r²SCAN single point (18 atoms, 36 k-points): 9 s on 4 vCPUs (AMD EPYC).", "Our DFT code, HSE06 single point (18 atoms, 24 k-points): 38 s on 16 vCPUs (AMD EPYC).", "Our DFT code, r²SCAN single point with band energies (18 atoms, 72 k-points, bands at 4 k-points): 16 s on 4 vCPUs (AMD EPYC).", "Our DFT code, r²SCAN DFPT Γ-point phonons, permittivity and Born charges with their ground state (18 atoms, 36 k-points, further k-points of its own for the field's response): 40 s on 16 vCPUs (AMD EPYC).", "pydefect, finite-size charge corrections, 25 runs: 2 to 4 s each on 4 vCPUs, summing to 60 s.", "Its runs, timed or not, include those on the perfect crystal, and any on an element, but not those behind its hull of competing phases."]}}